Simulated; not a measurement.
{"formula": "NiIr2Zn5", "space_group": "I4/mmm", "property": "Bader charges", "method": {"name": "r²SCAN, with Bader's analysis of the density", "program": "our DFT code", "known_error": "In our tests on over 100 crystals, our DFT code's and VASP's mean charges of an element differed by 0.01 e in the median, and by about 0.3 e at most, in perchlorates, where our DFT code's match a calculation with all the electrons."}, "notes": ["Sites are numbered by element in the order of the structure's list, and are given only where an element's atoms differ by 0.05 e or more.", "A Bader charge is not an oxidation state: in a salt it's usually smaller, and in an alloy it also counts how the atoms share the space.", "Our own script averages the atoms' charges, and gives any maximum of the density on a bond between two like atoms of a non-metal or metalloid to those atoms.", "Electrons between the atoms, as in an electride, count as an atom's unless the density has a maximum there.", "The values leave out spin–orbit coupling."], "caution": "The crystal's structure or ground state is in some doubt; see the notes after the results.", "structure": {"cell": {"a": 5.862, "c": 6.122}, "sites": [["Ni", "2a", 0, 0, 0], ["Ir", "4c", 0, 0.5, 0], ["Zn", "2b", 0, 0, 0.5], ["Zn", "8f", 0.25, 0.25, 0.25]], "relaxed_in": "r²SCAN", "starting_structure": "a calculated one from the Alexandria database"}, "values": {"mean_charges_e": {"Ni": -0.1, "Ir": -0.92, "Zn": 0.39}, "charges_of_unlike_sites_e": {"Zn1": 0.28, "Zn2": 0.42}, "mean_basin_volumes_Å3": {"Ni": 12.5, "Ir": 18.8, "Zn": 11.0}}, "ground_state": {"method": "r²SCAN", "program": "our DFT code", "energy_above_hull_meV_per_atom": 56, "magnetic_order": "ferromagnetic"}, "notes_on_the_results": {"notes": ["The remaining notes are on the crystal's structure and ground state.", "DFT often gives a metal weak moments that the real one lacks, so this one's may not be real."]}, "run_times": {"this_property": ["Our DFT code, r²SCAN single point with Bader charges (8 atoms, 864 k-points, spin-polarised): 68 s on 4 vCPUs (AMD EPYC)."]}}